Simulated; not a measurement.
{"material": "amorphous SiO₂/largely crystalline HfO₂ with an oxide layer of 75% Ti and 25% Lu", "family": "dipole layers between amorphous silica and largely crystalline hafnia", "design": {"dopant": "Ti", "codopant": "Lu", "share": 25}, "added_cations_1e14_per_cm2": {"Lu": 1.81, "Ti": 5.44}, "method": "Learned potentials made this structure. NEP89 quenched the two films, and PET-MAD relaxed them, and then, with every mass set to 25 u, melted the middle of the stack at 5000 K, held it at 3200 K for 4.5 ps, cooled it to 1400 K in 9 ps and then to 100 K, and relaxed it. r²SCAN at 500 eV (PAW, Γ point, dipole correction) then relaxed it for up to 12 steps, towards 0.12 eV/Å. Atoms tagged 0 stayed where the potentials put them, and those tagged 2 moved as one body. The undoped stacks' and crystalline oxides' values were calculated beforehand in the DFT code, with the same PAW files. A threshold shift is the vacuum step of a blank, which is the same stack with a layer of HfO₂, less this stack's.", "check_against_measurements": "This method missed its check: for six elements, differences between mean shifts were 0.32 V off, where 0.25 was allowed and predicting no change gives 0.44. That supports a large change's direction, and not its size. The other quantities are unchecked. No measured shift was compared for Lu. Measured with Ti alone, in other stacks: about +0.25 V for 1 nm of its oxide (Maeng et al., Applied Physics Letters 96, 082905, 2010).", "limits": "There is no silicon channel, gate metal or fixed charge, and the layer was put at the interface by hand. The potentials have no explicit long-range electrostatics. PET-MAD's energies favour large dipoles more than r²SCAN's do, so it probably exaggerates differences between layers. The slab's free faces can set its gap. The melt's height is fixed by an assumed volume for each oxide, which the added thickness mostly repeats.", "note": "This is one small glass. Its step scatters from glass to glass by 0.6 to 1.2 V, depending on the layer, so only the mean of many is a prediction. A state's shares are as the DFT code divides it among the atoms, and another division would give other shares.", "zero_of_the_shifts": "The blank only adds HfO₂ to HfO₂, which should shift nothing, yet its vacuum step lies 0.26 ± 0.05 V from that of the stack with no layer, for an unknown cause. So the zero of these shifts is unsure by about that much, and those from the blank were mostly more negative than the measured ones. This layer's mean shift is negative from the blank and positive from the stack with no layer, so the calculation doesn't show which way it moves a threshold.", "threshold_shift_of_all_cells_V": {"mean": -0.099, "standard_error": 0.064, "cells": 126, "mean_from_the_stack_with_no_layer": 0.167}, "r2SCAN": {"vacuum_step_hafnia_less_silica_eV": -1.817, "slab_gap_eV": 3.106, "highest_filled_state_shares": {"Si": 0.02, "O": 0.93, "Hf": 0.01, "Ti": 0.01, "Lu": 0.03}, "lowest_empty_state_shares": {"Si": 0.0, "O": 0.19, "Hf": 0.01, "Ti": 0.79, "Lu": 0.0}, "threshold_shift_V": 0.124, "largest_force_left_eV_per_angstrom": 0.286, "dopants": {"Lu": {"effective_coordination_number": 4.7, "oxygen_bond_angstrom": 2.213, "share_of_its_oxygens_on_Si": 0.3, "share_of_its_oxygens_on_Hf": 0.6}, "Ti": {"effective_coordination_number": 4.59, "oxygen_bond_angstrom": 1.894, "share_of_its_oxygens_on_Si": 0.12, "share_of_its_oxygens_on_Hf": 0.71}}, "Si_O_Si_bridges": 45, "oxygens_on_one_Si": 6, "O_O_bonds": 0}, "structure_from_the_learned_potentials": {"cell_angstrom": [10.5, 10.5, 29.0], "elements": "Si O O O O O Si O O O O O Si Si O Si O O O Si O O O Si O Si Si Si O O Si Si O Si Si Si O O O Si Si O Si O O Si O O O O O Si O Si O O O O Si O Si O Si O O O O O O O O O O O O O O O Hf Hf O O O O O Hf Hf Hf Hf O O O O O O O Hf O Hf Hf O Hf O Hf Hf O O O O O Hf O O O O O O Hf O O O Hf O O Hf Hf O Hf O O Hf O Hf Hf O Hf O O O O O O Hf Hf Ti O O O Ti O O Ti Ti O Ti O O Lu O Ti O O Lu O O O O", "tags": "11011111001111111000010010000111011000100000100000101010101000101110011111122212122121211121221121222221222111211212211212111112221221221112221111111111111111111111111", "positions_angstrom": [[10.253, 3.064, 11.262], [1.52, 5.824, 12.844], [5.498, 1.942, 7.865], [7.929, 9.766, 11.377], [8.929, 2.689, 12.134], [3.193, 7.589, 10.496], [2.384, 6.542, 9.545], [5.755, 2.748, 17.338], [8.62, 5.064, 6.766], [3.021, 6.167, 8.072], [4.993, 2.916, 14.634], [7.777, 5.024, 11.791], [6.413, 9.396, 10.922], [7.679, 3.659, 12.685], [3.611, 4.168, 12.61], [4.922, 8.583, 13.635], [3.4, 8.289, 13.11], [2.45, 4.68, 5.862], [6.457, 4.384, 8.094], [3.416, 8.642, 6.326], [3.221, 0.674, 7.505], [8.256, 5.978, 9.327], [1.993, 8.897, 7.122], [6.089, 3.212, 7.043], [7.961, 8.361, 13.869], [8.752, 9.887, 7.388], [2.376, 6.126, 6.557], [6.188, 8.374, 7.877], [5.011, 3.895, 6.04], [3.65, 1.758, 9.961], [2.179, 4.601, 11.97], [4.078, 0.764, 11.164], [9.232, 0.253, 6.088], [8.889, 5.602, 10.778], [0.426, 7.038, 12.698], [0.744, 7.982, 7.649], [3.233, 3.182, 7.858], [9.786, 8.64, 7.56], [1.016, 7.379, 9.154], [7.53, 5.58, 7.881], [8.826, 3.444, 6.667], [0.48, 1.343, 7.705], [0.002, 1.269, 6.146], [3.533, 9.895, 5.296], [2.272, 5.178, 10.438], [3.462, 3.5, 6.259], [7.404, 2.807, 6.195], [4.726, 8.61, 7.26], [8.807, 0.345, 8.707], [3.287, 2.171, 5.352], [5.738, 8.66, 12.212], [3.953, 1.818, 8.407], [9.698, 10.491, 14.434], [2.821, 0.724, 5.899], [1.157, 3.32, 12.052], [9.991, 2.781, 5.739], [4.087, 1.596, 12.539], [9.069, 2.975, 8.209], [2.69, 8.578, 11.705], [6.768, 6.92, 7.459], [9.789, 1.638, 8.766], [0.836, 6.633, 6.719], [4.71, 3.015, 13.029], [7.237, 9.408, 7.214], [5.536, 0.252, 10.717], [10.435, 1.85, 10.216], [9.981, 4.445, 10.472], [3.229, 7.18, 5.645], [1.272, 0.677, 5.385], [9.684, 6.712, 11.702], [5.297, 7.259, 14.49], [6.266, 8.572, 9.508], [6.098, 5.294, 19.313], [8.51, 7.05, 18.332], [8.833, 2.045, 19.972], [10.019, 5.346, 23.655], [1.962, 5.352, 23.694], [7.53, 3.604, 21.886], [1.756, 1.717, 17.581], [0.814, 0.096, 23.275], [3.609, 3.99, 18.125], [10.056, 3.596, 21.697], [1.963, 8.845, 23.694], [0.083, 7.299, 14.32], [4.763, 5.358, 23.636], [10.329, 10.443, 19.571], [3.394, 8.851, 22.16], [10.16, 3.619, 19.584], [10.12, 6.975, 19.57], [6.139, 8.873, 19.79], [4.765, 1.857, 23.638], [0.995, 5.402, 19.949], [10.056, 7.098, 21.698], [4.804, 7.103, 21.677], [3.308, 0.091, 18.034], [6.059, 7.478, 17.622], [8.647, 5.354, 22.182], [3.081, 5.4, 15.936], [8.646, 1.854, 22.182], [0.814, 7.098, 23.276], [7.532, 7.106, 21.886], [6.055, 0.106, 23.269], [4.763, 8.855, 23.634], [2.35, 8.808, 18.041], [0.815, 3.597, 23.276], [2.276, 0.098, 21.876], [4.804, 3.601, 21.681], [3.625, 8.856, 19.92], [1.1, 3.755, 18.09], [8.996, 5.262, 20.076], [6.056, 3.605, 23.269], [0.898, 8.67, 19.518], [0.783, 10.27, 17.515], [7.203, 5.356, 23.699], [3.673, 1.87, 20.026], [2.278, 3.601, 21.879], [10.019, 8.854, 23.654], [4.503, 6.916, 16.22], [5.616, 5.208, 16.478], [1.965, 1.847, 23.694], [3.513, 6.939, 18.237], [6.056, 7.105, 23.266], [3.149, 2.276, 16.284], [3.628, 5.339, 20.116], [4.996, 7.119, 19.596], [7.275, 5.563, 17.628], [2.686, 8.032, 16.157], [3.395, 1.85, 22.162], [7.206, 1.857, 23.704], [7.528, 0.107, 21.888], [4.892, 3.518, 19.599], [7.203, 8.857, 23.7], [3.394, 5.353, 22.162], [4.822, 0.15, 19.475], [2.275, 7.101, 21.875], [8.646, 8.856, 22.18], [8.898, 8.838, 20.036], [0.83, 1.678, 19.474], [6.247, 0.08, 17.806], [4.803, 0.104, 21.681], [10.023, 1.848, 23.65], [10.054, 0.094, 21.695], [7.563, 8.916, 18.352], [7.522, 1.837, 18.288], [8.278, 10.082, 13.194], [8.8, 0.167, 18.261], [0.458, 4.906, 15.523], [6.156, 1.864, 19.757], [4.376, 3.622, 16.375], [6.157, 3.188, 12.329], [8.739, 8.929, 16.448], [1.434, 6.286, 15.797], [8.861, 7.602, 15.172], [8.058, 1.475, 16.223], [2.252, 5.277, 18.623], [8.324, 6.02, 15.891], [0.141, 1.897, 16.325], [5.892, 0.968, 15.497], [2.97, 10.097, 11.244], [9.577, 0.324, 16.187], [1.112, 8.341, 12.029], [7.961, 3.77, 14.239], [9.309, 3.606, 15.766], [7.089, 0.651, 13.773], [8.482, 3.763, 17.851], [4.967, 9.809, 14.677], [0.985, 6.609, 17.675]]}, "structure_after_r2SCAN": {"cell_angstrom": [10.5, 10.5, 29.0], "elements": "Si O O O O O Si O O O O O Si Si O Si O O O Si O O O Si O Si Si Si O O Si Si O Si Si Si O O O Si Si O Si O O Si O O O O O Si O Si O O O O Si O Si O Si O O O O O O O O O O O O O O O Hf Hf O O O O O Hf Hf Hf Hf O O O O O O O Hf O Hf Hf O Hf O Hf Hf O O O O O Hf O O O O O O Hf O O O Hf O O Hf Hf O Hf O O Hf O Hf Hf O Hf O O O O O O Hf Hf Ti O O O Ti O O Ti Ti O Ti O O Lu O Ti O O Lu O O O O", "tags": "11011111001111111000010010000111011000100000100000101010101000101110011111122212122121211121221121222221222111211212211212111112221221221112221111111111111111111111111", "positions_angstrom": [[10.164, 3.015, 11.245], [1.497, 5.824, 12.81], [5.498, 1.942, 7.865], [7.739, 9.71, 11.305], [8.806, 2.62, 12.038], [3.13, 7.579, 10.5], [2.351, 6.52, 9.527], [5.504, 2.738, 17.285], [8.62, 5.064, 6.766], [3.021, 6.167, 8.072], [4.844, 2.731, 14.494], [7.615, 4.912, 11.676], [6.244, 9.257, 10.876], [7.495, 3.523, 12.528], [3.522, 4.036, 12.502], [4.752, 8.208, 13.457], [3.302, 8.709, 12.919], [2.45, 4.68, 5.862], [6.457, 4.384, 8.094], [3.416, 8.642, 6.326], [3.221, 0.674, 7.505], [8.237, 5.991, 9.309], [1.993, 8.897, 7.122], [6.089, 3.212, 7.043], [7.706, 7.885, 13.747], [8.752, 9.887, 7.388], [2.376, 6.126, 6.557], [6.188, 8.374, 7.877], [5.011, 3.895, 6.04], [3.653, 1.822, 9.961], [2.1, 4.557, 11.925], [3.825, 0.675, 11.077], [9.232, 0.253, 6.088], [8.785, 5.516, 10.744], [0.323, 6.973, 12.619], [0.744, 7.982, 7.649], [3.233, 3.182, 7.858], [9.786, 8.64, 7.56], [0.993, 7.37, 9.152], [7.53, 5.58, 7.881], [8.826, 3.444, 6.667], [0.48, 1.343, 7.705], [0.002, 1.269, 6.146], [3.533, 9.895, 5.296], [2.196, 5.156, 10.407], [3.462, 3.5, 6.259], [7.404, 2.807, 6.195], [4.726, 8.61, 7.26], [8.807, 0.345, 8.707], [3.287, 2.171, 5.352], [5.742, 8.408, 12.177], [3.953, 1.818, 8.407], [9.282, 10.22, 14.205], [2.821, 0.724, 5.899], [1.039, 3.32, 12.066], [9.991, 2.781, 5.739], [3.881, 1.413, 12.509], [9.069, 2.975, 8.209], [2.481, 8.664, 11.544], [6.768, 6.92, 7.459], [9.789, 1.638, 8.766], [0.836, 6.633, 6.719], [4.578, 2.844, 12.895], [7.237, 9.408, 7.214], [5.227, -0.008, 10.701], [10.44, 1.815, 10.214], [9.895, 4.386, 10.44], [3.229, 7.18, 5.645], [1.272, 0.677, 5.385], [9.567, 6.609, 11.682], [4.669, 6.664, 13.926], [6.197, 8.442, 9.491], [5.733, 5.057, 19.061], [8.116, 6.78, 18.083], [8.504, 1.759, 19.679], [9.648, 5.068, 23.322], [1.591, 5.074, 23.361], [7.159, 3.325, 21.553], [1.489, 1.448, 17.271], [0.443, -0.182, 22.942], [3.223, 3.703, 17.811], [9.685, 3.317, 21.365], [1.592, 8.567, 23.361], [-0.082, 7.178, 14.214], [4.392, 5.08, 23.303], [9.993, 10.183, 19.252], [3.023, 8.572, 21.827], [9.824, 3.35, 19.247], [9.752, 6.707, 19.265], [5.771, 8.623, 19.495], [4.394, 1.579, 23.305], [0.623, 5.134, 19.598], [9.685, 6.819, 21.365], [4.434, 6.824, 21.345], [2.976, -0.231, 17.709], [5.733, 7.243, 17.336], [8.276, 5.075, 21.849], [2.844, 5.118, 15.655], [8.275, 1.575, 21.849], [0.443, 6.82, 22.944], [7.161, 6.827, 21.554], [5.684, -0.172, 22.937], [4.393, 8.577, 23.301], [1.983, 8.503, 17.725], [0.444, 3.319, 22.944], [1.905, -0.18, 21.543], [4.433, 3.323, 21.348], [3.242, 8.565, 19.596], [0.751, 3.497, 17.73], [8.626, 4.985, 19.753], [5.685, 3.326, 22.936], [0.532, 8.383, 19.192], [0.454, 10.017, 17.222], [6.833, 5.077, 23.366], [3.294, 1.599, 19.662], [1.907, 3.323, 21.546], [9.648, 8.576, 23.321], [4.257, 6.802, 15.859], [5.319, 5.038, 16.185], [1.594, 1.569, 23.361], [3.186, 6.666, 17.888], [5.685, 6.827, 22.934], [3.047, 1.9, 16.058], [3.246, 5.067, 19.774], [4.64, 6.856, 19.269], [6.939, 5.234, 17.404], [2.375, 7.767, 15.819], [3.024, 1.572, 21.829], [6.835, 1.579, 23.371], [7.157, -0.171, 21.555], [4.554, 3.232, 19.256], [6.832, 8.578, 23.367], [3.023, 5.074, 21.829], [4.462, -0.129, 19.178], [1.904, 6.822, 21.542], [8.275, 8.578, 21.848], [8.548, 8.583, 19.717], [0.492, 1.421, 19.125], [5.874, -0.138, 17.517], [4.432, -0.175, 21.348], [9.652, 1.569, 23.318], [9.683, -0.184, 21.362], [7.212, 8.651, 18.066], [7.178, 1.607, 18.051], [7.84, 9.68, 13.149], [8.45, -0.08, 17.971], [0.224, 4.655, 15.101], [5.802, 1.542, 19.518], [4.063, 3.505, 16.097], [6.003, 2.969, 12.136], [8.44, 8.663, 16.241], [1.21, 6.019, 15.464], [8.667, 7.276, 15.065], [7.679, 1.219, 15.988], [1.91, 5.025, 18.29], [8.134, 5.68, 15.75], [-0.145, 1.629, 16.016], [5.419, 0.586, 15.398], [2.576, 10.156, 10.929], [9.218, 0.11, 15.962], [0.96, 8.294, 11.958], [7.682, 3.603, 14.092], [9.089, 3.416, 15.552], [6.564, 0.206, 13.696], [8.23, 3.478, 17.62], [4.958, 8.948, 14.921], [0.662, 6.363, 17.312]]}, "run_times": ["melt and quench of 2 cells with the learned potential PET-MAD, 64 runs (167 atoms): 2,076 to 5,847 s each on 4 vCPUs (AMD EPYC, Intel Xeon).", "r²SCAN relaxation, 128 runs (167 atoms): 122 to 1,165 s each on 16 vCPUs (AMD EPYC, Intel Xeon).", "HSE06 single point, 4 runs (167 atoms): 754 to 1,381 s each on 16 vCPUs (Intel Xeon)."]}